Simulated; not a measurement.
{"formula": "KBiCu2Cl6", "space_group": "R-3", "property": "effective masses", "method": {"name": "r²SCAN+rVV10 without spin–orbit coupling or phonons, as the bare bands' conductivity masses, averaged over each edge's carriers at 300 K", "program": "The DFT code and BoltzTraP2 26.3.1"}, "notes": ["A carrier's mass is the harmonic mean over directions.", "The distance to the next band is the least at one k-point, among the states within 0.1 eV of the edge.", "Spin–orbit coupling on its heavy atoms can change the masses markedly.", "Values are capped at 50 mₑ. A heavier mass is only rough, and the interpolation's noise can make it far too light.", "Coordinates of k are in the reciprocal axes of the conventional cell.", "The remaining notes are on the crystal's structure and ground state.", "r²SCAN binds monovalent Cu in halides too weakly against divalent Cu and the metal, by 0.3 to 0.5 eV for each Cu atom in our tests against measurement. So it makes the real CuCl, CuBr and CuI unstable, and halides with less Cu too stable.", "r²SCAN+rVV10 puts Cu's and Ag's filled d levels too high, so such a compound's gap is typically 1 to 2 eV too narrow, and can close.", "With spin–orbit coupling a gap in r²SCAN+rVV10 is usually too narrow, so it needn't be nearer the real one than the gap without."], "caution": "Some of these results are doubtful; see the notes after them.", "structure": {"cell": {"a": 6.959, "c": 19.63}, "sites": [["K", "3a", 0, 0, 0], ["Bi", "3b", 0, 0, 0.5], ["Cu", "6c", 0, 0, 0.24], ["Cl", "18f", 0.0038, 0.3621, 0.9118]], "relaxed_in": "r²SCAN+rVV10", "starting_structure": "a calculated one from the Alexandria database"}, "values": {"electron_mass_mₑ": 0.87, "electron_masses_by_direction_mₑ": {"in the ab plane": 0.63, "along c": 3.7}, "electron_density_of_states_mass_mₑ": 1.1, "effective_density_of_conduction_states_at_300_K_per_cm3": 2.8e+19, "conduction_bottom_at": "zone-boundary point k = (0, 0, 1.5)", "distance_to_the_next_conduction_band_eV": 0.62, "hole_mass_mₑ": 19, "hole_masses_by_direction_mₑ": {"in the ab plane": 13, "along c": "over 50"}, "hole_density_of_states_mass_mₑ": 25, "effective_density_of_valence_states_at_300_K_per_cm3": 3.2e+21, "valence_top_at": "near k = (0.33, 0.33, 0)", "distance_to_the_next_valence_band_eV": 0.0}, "ground_state": {"method": "r²SCAN+rVV10", "program": "dft", "energy_above_hull_meV_per_atom": 62, "magnetic_order": "none"}, "notes_on_the_results": {"notes": ["Holes, whose edge lies at a point near k = (0.33, 0.33, 0): 13.0 mₑ in the ab plane and 140 along c, with a harmonic mean of 18.6. Their density-of-states mass, with all bands and valleys, is 25.2 mₑ. At the edge's own wavevector, the next band lies 0.18 eV lower. Among the states within 0.1 eV of the edge, that vertical distance falls to zero."], "on_the_method": {"known_error": "We have no test on bands as narrow as its holes', whose masses depend strongly on the functional, and whose real carriers often hop as small polarons."}}, "run_times": {"this_property": ["r²SCAN+rVV10 single point with band energies, 2 runs (10 atoms, 50 k-points): 11 s (bands at 1 k-point) and 19 s (bands at 40 k-points) on 4 vCPUs (Intel Xeon).", "r²SCAN+rVV10 single point with band energies, 4 runs (10 atoms, 50 k-points): from 10 s to 21 s (both of those: bands at 320 k-points) on 16 vCPUs, summing to 56 s.", "BoltzTraP2, band interpolation and Boltzmann transport (10 atoms, 5 bands, 423 irreducible k-points): 4 s on 4 vCPUs (AMD EPYC).", "Together these used 17 vCPU-minutes."]}}